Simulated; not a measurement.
{"formula": "ScMnC2", "space_group": "P6_3/mmc", "property": "optical response and colour of a metal", "method": {"name": "r²SCAN", "program": "dft", "known_error": "In our tests on 21 metals, its reflectance near 633 nm missed the measured one by 4 percentage points in the median, but by 19 to 28 in copper, TiN and AuAl₂, and in an earlier test by 38 in VN."}, "notes": ["The spectrum is that of independent particles, without local fields or spin–orbit coupling. The free electrons' damping isn't calculated, but taken as 0.1 eV. The transitions between bands are smeared by 0.1 eV, and their lifetimes, which would smooth peaks and dips, are left out.", "A reflectance is a flat surface's at normal incidence, and the colour is that of its mirror reflection in daylight. They and ε are means over polarisations. The film is free-standing and has that mean ε, and the sunlight is AM1.5G. The sphere is far smaller than the wavelength, and a value for a range is a mean over photon energy. The dip is the lowest clear local minimum from 390 to 750 nm, and its place is only rough.", "These are the figures of the magnetic order that is given, and can change much with that order. The plasma energy and colour can be far off if the moments are false. Its magnetic order, with its orbitals, has less symmetry than the structure, and so adds to any difference between polarisations. Domains, or warmth, would average that part out.", "The lowest plasmon is taken as the first energy at which ε₁ rises through zero with an ε₂ under 2, or under 5 if that zero is sharp. The strongest peak of energy loss can lie far higher. Over 8 eV ε₁ often grazes zero, so the plasmon can be many eV wide, and another zero could have counted. Its energy hasn't been tested against measurement.", "The remaining notes are on the crystal's structure and ground state.", "A non-collinear magnetic order, of which none was calculated, may be lower.", "r²SCAN can give a metal moments that are too large, or that the real one lacks, and can choose the wrong order."], "caution": "The crystal's structure or ground state is in some doubt; see the notes after the results.", "values": {"unscreened_plasma_energy_of_free_electrons_eV": 2.22, "polarisation_of_plasmon_and_onset": "along c", "lowest_plasmon_eV": 9.29, "interband_onset_eV": null, "reflectance_percent": {"450 nm": 45, "550 nm": 42, "633 nm": 41, "650 nm": 41}, "permittivity_at_633_nm": {"ε1": 9.6, "ε2": 11}, "dip_in_reflectance": {"wavelength_nm": 580, "reflectance_percent": 41}, "interband_ε2": {"0.5 eV": 18, "0.75 eV": 19, "1 eV": 16, "1.25 eV": 14, "1.5 eV": 15, "2 eV": 11, "3 eV": 13, "5 eV": 7.1}, "colour_CIELAB": {"L*": 71, "a*": -1, "b*": -3, "C*": 3}, "sunlight_absorbed_by_an_opaque_piece_percent": 56, "daylight_through_a_10_nm_film_percent": 32, "width_of_hyperbolic_range_eV": null, "absorption_of_a_small_sphere_in_water_um2_per_um3": {"400 to 700 nm": 13, "700 to 1350 nm": 5.2}, "mean_interband_ε2_from_800_to_2500_nm": 16}, "structure": {"cell": {"a": 3.336, "c": 8.828}, "sites": [["Sc", "2a", 0, 0, 0], ["Mn", "2c", "1/3", "2/3", 0.25], ["C", "4f", "1/3", "2/3", 0.6658]], "relaxed_in": "r²SCAN", "starting_structure": "a calculated one from the Open Quantum Materials Database"}, "ground_state": {"method": "r²SCAN", "program": "dft", "energy_above_hull_meV_per_atom": 6, "magnetic_order": "antiferromagnetic"}, "notes_on_the_results": {"notes": ["The free electrons' plasma energy is 2.22 eV (2.0 across c and 2.7 along c). The plasmon is given for light polarised along c, where the crystal conducts best. That polarisation's ε₁ first rises through zero at 0.55 eV, but with an ε₂ of 23 that is too damped to count as a plasmon. The lowest zero that is sharp, or has little loss, is the plasmon at 9.29 eV.", "Up to 8 eV, the mean ε₂ of the transitions between bands has local peaks of 19 at 0.7 eV, 15 at 2.6 eV and 8.7 at 6.0 eV. For light polarised along c, the ε₂ of the transitions between bands is already over 1 at 0.3 eV, the lowest energy that is looked at, so no onset is given. A clear window, in which it stays under 1 just above the plasmon, is looked for only where the plasmon lies under 5 eV.", "At 633 nm, depending on the polarisation, the reflectance runs from 37 to 45%, a contrast of 8 points.", "The absorption of a small sphere of it in water has no strong, clear peak between 0.5 and 5 eV, but rises to 48 μm² per μm³ by 5 eV. The sphere's plasmon needs ε₁ near −3.5 and a small ε₂.", "From 6.61 eV to 7.77 eV, ε₁ is negative for one polarisation and positive for another, and that is the widest of several such stretches. But to count as hyperbolic it has to be larger in size than ε₂ in both, and no such range is 0.05 eV wide. Within that stretch it comes nearest at 6.88 eV, where ε is −2.2 + 7.5i across c and 2.8 + 6.9i along c.", "The order of its spins splits polarisations that the structure makes alike, so its contrast between polarisations and any hyperbolic range may owe something to that order, and aren't given as values.", "The remaining notes are on the crystal's structure and ground state.", "In its magnetic order, a distortion strains the crystal by up to 0.8% and shifts atoms by up to 0.02 Å, which is averaged out in the structure that is given."]}, "run_times": {"this_property": ["r²SCAN single point with independent-particle optics (16 atoms, 768 k-points, 97 empty bands, k·p interpolation between the k-points, spin-polarised): 37 min on 16 vCPUs (AMD EPYC)."]}}